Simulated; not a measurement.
{"formula": "LaInSe2", "space_group": "Amm2", "property": "phonon spectrum", "method": {"name": "harmonic phonons by finite displacements in r²SCAN+rVV10", "program": "Our DFT code for the forces and phonopy 4.13 for the interpolation, with our own scripts for the force constants and sums", "known_error": "In our tests of r²SCAN, 11 of 136 crystals with a measured structure had an imaginary mode, and in 7 crystals whose lowest mode was at 20i to 73i cm⁻¹, VASP's lay within 9 cm⁻¹ of it."}, "notes": ["The force constants are from frozen waves at 6 distinct wavevectors, on a superlattice that is at least 8 Å across.", "The LO–TO splitting is from Born charges and ε∞ found by perturbation theory in our DFT code with r²SCAN.", "The optical frequencies at Γ are without the shift of the longitudinal modes.", "The zone's boundary is listed only where a wave doubles the cell.", "The dispersion's lines are in the reciprocal axes of the conventional cell, and run from Γ up to the wave that doubles the primitive cell. A point with * is interpolated, which is least sure for the lowest branches, and can make a real mode imaginary. At ζ = 0 the longitudinal modes have their shift for that direction. On a superlattice under 10 Å across, a low mode with * can be off by half or more, as one was in our test of HfVGe.", "A negative frequency is an imaginary one.", "Wavevectors q are in the reciprocal axes of the conventional cell."], "caution": "Some of these results are doubtful; see the notes after them.", "values": {"has_imaginary_modes": true, "most_imaginary_frequency_cm-1": -20, "most_imaginary_at": "Γ", "highest_frequency_cm-1": 217, "optical_frequencies_at_gamma_cm-1": [-20, 88, 101, 110, 121, 129, 146, 151, 203], "highest_longitudinal_frequency_at_gamma_cm-1": 214, "frequencies_at_zone_boundary_cm-1": {"q = (0, 0, 1)": [-18, 45, 51, 77, 94, 95, 107, 123, 140, 146, 149, 217], "q = (1/2, 1/2, 1/2)": [35, 54, 77, 82, 95, 106, 112, 115, 125, 148, 151, 204], "q = (1/2, 0, 0)": [41, 74, 86, 91, 103, 113, 128, 134, 135, 154, 154, 200], "q = (1/2, 0, 1)": [44, 58, 84, 89, 98, 118, 128, 129, 147, 150, 165, 209], "q = (0, 1/2, 1/2)": [64, 73, 92, 108, 117, 120, 124, 135, 137, 149, 155, 203]}, "dispersion_cm-1": {"(ζ, 0, 0)": {"ζ = 0": [-20, 0, 0, 0, 88, 110, 121, 129, 131, 146, 173, 203], "ζ = 1/8*": [-5, 21, 29, 39, 93, 114, 122, 124, 134, 144, 172, 202], "ζ = 1/4*": [27, 44, 56, 71, 103, 115, 122, 127, 136, 140, 170, 202], "ζ = 3/8*": [38, 63, 77, 92, 102, 112, 129, 134, 136, 140, 165, 201], "ζ = 1/2": [41, 74, 86, 91, 103, 113, 128, 134, 135, 154, 154, 200]}, "(0, ζ, 0)": {"ζ = 0": [0, 0, 0, 39, 87, 101, 121, 125, 129, 151, 183, 203], "ζ = 1/4*": [41, 52, 67, 88, 101, 111, 112, 126, 135, 147, 178, 202], "ζ = 1/2*": [63, 72, 94, 107, 118, 119, 124, 137, 138, 145, 157, 203], "ζ = 3/4*": [52, 61, 84, 98, 101, 114, 115, 121, 133, 144, 158, 210], "ζ = 1": [-18, 45, 51, 77, 94, 95, 107, 123, 140, 146, 149, 217]}, "(0, 0, ζ)": {"ζ = 0": [-20, 0, 0, 0, 87, 101, 110, 128, 146, 151, 157, 214], "ζ = 1/4*": [-19, 16, 17, 33, 86, 102, 108, 127, 146, 151, 155, 214], "ζ = 1/2*": [-18, 31, 32, 63, 82, 104, 105, 125, 146, 150, 151, 215], "ζ = 3/4*": [-18, 42, 45, 79, 86, 98, 106, 123, 144, 146, 150, 216], "ζ = 1": [-18, 45, 51, 77, 94, 95, 107, 123, 140, 146, 149, 217]}}, "density_of_states": {"bin_width_cm-1": 20, "percent_of_modes": [0, 3, 10, 11, 10, 22, 18, 14, 4, 0, 8], "percent_imaginary": 0.2}, "mean_frequency_cm-1": null, "zero_point_energy_meV_per_atom": null, "vibrational_entropy_J_per_K_mol_atoms": null, "isochoric_heat_capacity_J_per_K_mol_atoms": null}, "structure": {"cell": {"a": 4.424, "b": 4.167, "c": 11.365}, "sites": [["La", "2a", 0, 0, 0], ["In", "2b", 0.5, 0, 0.2112], ["Se", "2a", 0, 0, 0.7139], ["Se", "2b", 0.5, 0, 0.4428]], "relaxed_in": "r²SCAN+rVV10", "starting_structure": "a calculated one from the Alexandria database"}, "ground_state": {"method": "r²SCAN+rVV10", "program": "our DFT code", "energy_above_hull_meV_per_atom": 22, "magnetic_order": "none"}, "notes_on_the_results": {"notes": ["There are imaginary modes at 2 of the 6 wavevectors that were calculated. The lowest calculated mode is 20i cm⁻¹ at Γ. It has 71% of its kinetic energy on In, 18% on La and 10% on Se, and moves the atoms mostly along b. In moves furthest. So the crystal would probably distort at 0 K, unless zero-point motion prevents it. Heat can make such a structure stable, which harmonic phonons can't show.", "The sums over the modes don't count as values, since they need every mode to be real. With every imaginary mode, which is 0.2% of all, taken as a real one of the same size, the sums over the zone give a mean frequency of 114 cm⁻¹, a zero-point energy of 21.2 meV per atom, and at 298 K an entropy of 42.5 and a heat capacity of 24.2 J/(K·mol of atoms). The lowest gap in the spectrum runs from 183 to 200 cm⁻¹.", "The remaining notes are on the crystal's structure and ground state.", "In r²SCAN+rVV10, a gap as narrow as this crystal's is often half the real one, or less."]}, "run_times": {"this_property": ["Our DFT code, r²SCAN+rVV10 single point, 9 runs (4 atoms, 512 k-points): 18 to 32 s each on 4 vCPUs (AMD EPYC), summing to 3.4 min.", "Our DFT code, r²SCAN+rVV10 single point, 28 runs (8 atoms, 256 k-points): 14 to 23 s each on 16 vCPUs (AMD EPYC), summing to 8.3 min.", "Our DFT code, r²SCAN DFPT permittivity and Born charges with their ground state (4 atoms, 420 k-points, further k-points of its own for the field's response): 45 s on 16 vCPUs (AMD EPYC).", "phonopy, phonon spectrum and thermal properties from given force constants (4 atoms): 2 s on 4 vCPUs (AMD EPYC).", "phonopy, phonon density of states from given force constants (4 atoms): 2 s on 4 vCPUs (AMD EPYC).", "phonopy, phonon dispersion from given force constants (4 atoms): 2 s on 4 vCPUs (AMD EPYC).", "Together these used 2.7 vCPU-hours."]}}